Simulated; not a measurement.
{"title": "The residual resistivity of PdAl (B20) with Pd on sites of Al, 6.2 for each 100 of all its sites, which is 12% of its Al sites", "composition, at.%": {"Al": 43.8, "Pd": 56.2}, "the perfect crystal": "PdAl (B20), P2_13 (198)", "series": ["The residual resistivity of PdAl (B20) with Pd on sites of Al", "The residual resistivity of PdAl (B20) with defects, about 6 for each 100 of all the crystal's sites", "The residual resistivity of aluminides with the other element on sites of Al, about 6 for each 100 of all the crystal's sites"], "method": "The Kubo–Greenwood formula, summed by our own script on the levels and velocities of plane-wave PAW DFT in VASP 6.6.1, in r²SCAN, PBEsol and LDA, all on structures that PBEsol relaxed at 400 eV on 2×2×2 k-points. Each method has one self-consistent run on each cell, on 8 other inequivalent k-points, at 400 eV, with a Gaussian smearing of 0.1 eV and the PBE PAW datasets Al and Pd. These cells have no spin, since PBEsol, begun with parallel moments, had kept none over 0.15 μB by the end of its relaxation, though its iterations can lose weak ones. A periodic cell conducts perfectly by itself, so each one's conductivity, as a mean over directions, was summed with an added scattering rate η of 0.1 to 0.5 eV (a Lorentzian's half width), and fitted to 1/(ρ + aη) + cη. The result is the cells' mean ρ, and the extrapolation is our own. The atoms are at rest, so it leaves out phonons, as well as grain boundaries, surfaces, spin–orbit coupling and localisation beyond the cell.", "structures found by": "Three supercells of different shapes each had 96 Al and 96 Pd sites. In each, 12 random Al atoms were replaced by Pd. Each cell was shaken and relaxed on the learned potential PET-MAD, and PBEsol then relaxed its atoms and its cell. The disorder is frozen in, and wasn't annealed. We didn't calculate whether the crystal would hold so much, or would hold it in this form, so a real film may instead have other defects, clusters or a second phase.", "our tests": "We compared about 680 of our results with about 3 defects for each 100 sites, in PBEsol, with the dilute limit by another method and program, which they needn't match exactly. In hosts with ample carriers, about 530 defects with no spin gave a median of 0.99 times that limit, with four fifths between 0.78 and 1.22 times, and all between 0.3 and 2.5. Another 70 weak scatterers, whose limit is under 5 µΩ·cm, gave 0.8 to 2.3 times, and 34 that were run with spin 0.2 to 1.9. In semimetals and other hosts with few carriers, 46 gave 0.1 to 3.3 times. That leaves out the cases that we call unresolved and ten whose guests lay in another place, and no larger amount was compared. The functionals share these errors, so their spread is no bound on them.", "lab check": "This method narrowly passed its lab check on crystals. r²SCAN (or PBEsol, for three with moments) was off by a factor of 1.32 on average, where our limit for passing is 1.35, against the measured residual resistivities of 21 crystals with 2 to 26% of vacancies or solutes. It gave 0.6 to 1.3 times the measured value, but 3.5 times for one nitride whose perfect crystal is unstable. It put in the right order all ten pairs that differ only in amount, and whose measured values differ by over 20%. None had interstitials or exchanged atoms, and none was of NiAl, TiN, Ru, Mo, Rh or Ir.", "results": {"r²SCAN": {"the residual resistivity, in µΩ·cm": 54.3, "the same from each cell alone, µΩ·cm": [53.0, 59.3, 50.7], "the same from η of 0.2 to 0.6 eV, µΩ·cm": 57.7, "the same for the perfect crystal, which should give zero, µΩ·cm": 2.8, "states at the Fermi level, per eV and atom": 0.34, "the perfect crystal's states there": 0.25}, "PBEsol": {"the residual resistivity, in µΩ·cm": 55.3, "the same from each cell alone, µΩ·cm": [54.4, 59.7, 51.9], "the same from η of 0.2 to 0.6 eV, µΩ·cm": 58.7, "the same for the perfect crystal, which should give zero, µΩ·cm": 3.3, "states at the Fermi level, per eV and atom": 0.36, "the perfect crystal's states there": 0.26}, "LDA": {"the residual resistivity, in µΩ·cm": 55.2, "the same from each cell alone, µΩ·cm": [54.2, 59.3, 51.9], "the same from η of 0.2 to 0.6 eV, µΩ·cm": 58.5, "the same for the perfect crystal, which should give zero, µΩ·cm": 3.3, "states at the Fermi level, per eV and atom": 0.36, "the perfect crystal's states there": 0.26}}, "the methods' range, as % of their mean": 2, "the resistivity over the number of defects for each 100 of all the sites, µΩ·cm": {"r²SCAN": 8.7, "PBEsol": 8.8, "LDA": 8.8}, "each element's rough share of the states at the Fermi level within the atoms' spheres, in r²SCAN, %": {"Al": 12, "Pd": 88}, "the relaxed cells, in PBEsol": {"density, g/cm³": 8.28, "the perfect crystal's density, g/cm³": 7.78, "swelling over the perfect crystal with as many sites, % by volume (unsure by 0.5 points or more)": 1.0, "the largest principal strain of any cell against the perfect crystal, at equal volumes, % (unsure by up to 2 points)": 0.7, "rms move of the atoms from their sites, Å": 0.12, "shortest and typical distance from an atom of the first element to the nearest of the second, Å": {"Al–Al": [2.85, 2.96], "Al–Pd": [2.45, 2.52], "Pd–Pd": [2.62, 2.73]}}, "the first cell": {"vectors, Å": [[0.022, -9.746, -9.734], [0.079, -9.747, 9.735], [-14.557, 0.076, -0.043]], "atoms, Å": [["Al", -5.7, -10.59, 4.11], ["Al", -6.43, -13.83, 1.56], ["Al", -8.02, -11.4, 0.69], ["Al", -8.81, -12.85, 3.26], ["Al", -5.64, -5.56, -0.77], ["Al", -7.95, -6.56, -4.15], ["Al", -8.85, -8.06, -1.78], ["Al", -6.48, -8.99, 1.58], ["Al", -8.08, -6.54, 0.62], ["Al", -8.94, -8.02, 3.21], ["Al", -5.44, -15.25, -0.85], ["Al", -6.49, -8.93, 6.5], ["Al", -8.84, -17.71, -1.75], ["Al", -5.49, -10.37, 8.96], ["Al", -6.59, -3.89, -3.28], ["Al", -8.9, -3.05, -1.83], ["Al", -5.51, -10.25, -5.64], ["Al", -6.57, -4.07, 1.77], ["Al", -8.04, -1.66, 0.81], ["Al", -5.55, -10.48, -0.94], ["Al", -6.38, -13.86, -3.31], ["Al", -7.9, -11.16, -4.17], ["Al", -8.98, -12.89, -1.71], ["Al", -5.39, -5.71, -5.69], ["Al", -6.42, -8.9, -8.13], ["Al", -7.97, -16.2, 0.7], ["Al", -8.94, -7.97, -6.65], ["Al", -0.72, -10.53, 4.1], ["Al", -1.4, -13.79, 1.77], ["Al", -3.18, -11.45, 0.62], ["Al", -3.99, -12.89, 3.14], ["Al", -0.72, -5.64, -0.72], ["Al", -1.53, -8.94, -3.17], ["Al", -4.13, -7.98, -1.86], ["Al", -0.73, -5.66, 4.16], ["Al", -1.71, -8.92, 1.67], ["Al", -3.17, -6.55, 0.76], ["Al", -4.12, -7.99, 3.12], ["Al", -0.7, -15.45, -0.72], ["Al", -1.75, -8.98, 6.62], ["Al", -3.25, -6.59, 5.67], ["Al", -0.75, -0.82, -0.72], ["Al", -1.73, -4.22, -3.2], ["Al", -3.1, -11.36, 5.62], ["Al", -4.1, -3.22, -1.65], ["Al", -0.67, -10.57, -5.58], ["Al", -1.64, -4.12, 1.72], ["Al", -3.15, -1.75, 0.82], ["Al", -4.1, -3.29, 3.25], ["Al", -0.6, -10.5, -0.69], ["Al", -1.65, -13.86, -3.06], ["Al", -3.1, -11.51, -3.94], ["Al", -0.73, -5.62, -5.58], ["Al", -1.67, -9.04, -7.95], ["Al", -3.14, -16.43, 0.8], ["Al", -10.34, -10.47, 4.15], ["Al", -11.44, -13.68, 1.73], ["Al", -10.44, -5.59, -0.81], ["Al", -11.31, -8.91, -3.23], ["Al", -12.83, -6.51, -4.13], ["Al", -13.75, -8.0, -1.69], ["Al", -10.31, -5.42, 4.22], ["Al", -11.4, -8.98, 1.63], ["Al", -12.84, -6.45, 0.75], ["Al", -13.76, -7.95, 3.22], ["Al", -10.44, -15.31, -0.83], ["Al", -11.38, -8.95, 6.49], ["Al", -12.83, -6.41, 5.62], ["Al", -13.77, -8.06, 8.04], ["Al", -10.4, -10.43, 8.9], ["Al", -11.35, -4.07, -3.21], ["Al", -12.89, -11.42, 5.53], ["Al", -13.81, -3.15, -1.71], ["Al", -10.36, -10.5, -5.74], ["Al", -11.23, -4.04, 1.66], ["Al", -12.89, -1.63, 0.7], ["Al", -13.78, -3.15, 3.17], ["Al", -10.51, -10.5, -0.71], ["Al", -12.76, -11.46, -4.13], ["Al", -13.59, -12.89, -1.69], ["Al", -10.36, -15.35, 4.04], ["Al", -11.36, -8.91, -8.1], ["Al", -12.81, -16.31, 0.74], ["Al", -13.73, -8.05, -6.58], ["Pd", -8.97, -13.84, 0.76], ["Pd", -7.98, -10.4, 3.0], ["Pd", -6.37, -13.03, 3.99], ["Pd", -5.53, -11.44, 1.61], ["Pd", -6.47, -8.89, -3.27], ["Pd", -9.02, -8.92, -4.27], ["Pd", -7.98, -5.52, -1.78], ["Pd", -6.54, -7.99, -0.73], ["Pd", -5.61, -6.3, -3.17], ["Pd", -5.63, -5.56, 4.05], ["Pd", -9.0, -8.96, 0.69], ["Pd", -8.07, -5.69, 2.94], ["Pd", -6.52, -8.16, 4.01], ["Pd", -5.61, -6.58, 1.56], ["Pd", -8.02, -6.4, 5.46], ["Pd", -8.97, -8.93, 5.59], ["Pd", -7.96, -15.23, -1.7], ["Pd", -6.53, -17.67, -0.76], ["Pd", -5.57, -16.25, -3.16], ["Pd", -7.91, -11.43, 5.57], ["Pd", -9.0, -4.23, -4.19], ["Pd", -7.91, -10.37, 8.11], ["Pd", -6.54, -3.07, -0.72], ["Pd", -5.4, -11.37, 6.65], ["Pd", -8.89, -3.12, 3.04], ["Pd", -8.96, -4.12, 0.52], ["Pd", -7.92, -10.3, -6.65], ["Pd", -6.42, -12.69, -5.6], ["Pd", -5.52, -11.42, -8.01], ["Pd", -8.73, -13.56, -4.1], ["Pd", -8.06, -10.46, -1.67], ["Pd", -6.6, -12.86, -0.79], ["Pd", -5.54, -11.42, -3.27], ["Pd", -8.87, -18.69, 0.66], ["Pd", -7.9, -15.28, 3.1], ["Pd", -6.59, -7.9, -5.78], ["Pd", -5.54, -16.21, 1.57], ["Pd", -3.92, -13.95, 0.81], ["Pd", -3.18, -10.42, 3.13], ["Pd", -1.7, -12.88, 4.21], ["Pd", -0.88, -11.3, 1.7], ["Pd", -3.11, -6.54, -4.16], ["Pd", -3.87, -9.12, -4.12], ["Pd", -3.16, -5.57, -1.59], ["Pd", -1.68, -7.99, -0.73], ["Pd", -0.59, -6.59, -3.11], ["Pd", -4.11, -8.99, 0.63], ["Pd", -3.05, -5.62, 3.16], ["Pd", -1.7, -8.05, 4.17], ["Pd", -0.7, -6.57, 1.76], ["Pd", -4.05, -8.19, 7.95], ["Pd", -4.15, -9.05, 5.41], ["Pd", -3.01, -15.43, -1.66], ["Pd", -1.55, -17.85, -0.63], ["Pd", -0.72, -6.65, 6.6], ["Pd", -4.08, -13.76, 5.6], ["Pd", -3.01, -10.64, 8.11], ["Pd", -1.68, -3.22, -0.68], ["Pd", -0.68, -11.51, 6.6], ["Pd", -4.16, -4.15, 0.78], ["Pd", -3.08, -10.63, -6.5], ["Pd", -1.63, -12.93, -5.53], ["Pd", -0.69, -1.76, 1.74], ["Pd", -4.0, -12.84, -1.6], ["Pd", -3.97, -13.89, -4.1], ["Pd", -2.99, -10.33, -1.69], ["Pd", -1.45, -12.94, -0.64], ["Pd", -0.62, -11.47, -3.09], ["Pd", -3.99, -7.98, -6.56], ["Pd", -4.04, -9.14, -8.97], ["Pd", -2.93, -15.22, 3.08], ["Pd", -1.47, -8.14, -5.58], ["Pd", -0.62, -16.38, 1.76], ["Pd", -12.92, -11.37, 0.72], ["Pd", -13.74, -12.8, 3.09], ["Pd", -13.73, -13.99, 0.62], ["Pd", -12.77, -10.28, 3.24], ["Pd", -11.24, -12.87, 4.18], ["Pd", -10.34, -11.41, 1.76], ["Pd", -13.72, -9.02, -4.17], ["Pd", -12.81, -5.53, -1.73], ["Pd", -11.37, -7.98, -0.75], ["Pd", -10.38, -6.54, -3.18], ["Pd", -13.84, -8.81, 0.74], ["Pd", -12.77, -5.5, 3.16], ["Pd", -11.36, -7.92, 4.14], ["Pd", -10.43, -6.56, 1.69], ["Pd", -13.85, -8.95, 5.58], ["Pd", -12.87, -15.4, -1.69], ["Pd", -11.33, -17.75, -0.75], ["Pd", -10.45, -6.62, 6.59], ["Pd", -13.82, -4.12, -4.1], ["Pd", -12.82, -10.43, 7.97], ["Pd", -11.41, -3.1, -0.77], ["Pd", -10.47, -11.38, 6.56], ["Pd", -13.79, -4.09, 0.71], ["Pd", -12.8, -10.42, -6.62], ["Pd", -11.39, -12.8, -5.73], ["Pd", -10.49, -1.56, 1.55], ["Pd", -11.29, -13.82, -3.25], ["Pd", -13.88, -13.84, -4.15], ["Pd", -12.78, -10.38, -1.81], ["Pd", -11.27, -12.93, -0.7], ["Pd", -10.32, -11.28, -3.23], ["Pd", -13.83, -9.0, -9.02], ["Pd", -12.75, -15.38, 3.15], ["Pd", -11.37, -7.99, -5.63], ["Pd", -10.36, -16.25, 1.65]]}, "run_times": ["relaxations with the learned potential PET-MAD, and not DFT, 4 runs (192 atoms): 48 to 63 s each on 4 vCPUs (AMD EPYC).", "PBEsol test for moments, in VASP, 4 runs (192 atoms): 978 to 1,779 s each on 32 vCPUs (AMD EPYC).", "PBEsol relaxation, in VASP, 4 runs (192 atoms): 1,008 to 3,026 s each on 32 vCPUs (AMD EPYC, Intel Xeon).", "r²SCAN single point with optical matrix elements, in VASP, 6 runs (192 atoms): 1,023 to 3,115 s each on 32 vCPUs (AMD EPYC, Intel Xeon).", "PBEsol single point with optical matrix elements, in VASP, 6 runs (192 atoms): 852 to 1,939 s each on 32 vCPUs (AMD EPYC).", "LDA single point with optical matrix elements, in VASP, 6 runs (192 atoms): 1,001 to 2,055 s each on 32 vCPUs (AMD EPYC, Intel Xeon)."]}